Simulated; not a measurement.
{"formula": "V6CoGe", "space_group": "Pm-3", "property": "Bader charges", "method": {"name": "r²SCAN, with Bader's analysis of the density", "program": "our DFT code", "known_error": "In our tests on over 100 crystals, our DFT code's and VASP's mean charges of an element differed by 0.01 e in the median, and by about 0.3 e at most, in perchlorates, where our DFT code's match a calculation with all the electrons."}, "notes": ["A Bader charge is not an oxidation state: in a salt it's usually smaller, and in an alloy it also counts how the atoms share the space.", "Our own script averages the atoms' charges, and gives any maximum of the density on a bond between two like atoms of a non-metal or metalloid to those atoms.", "Electrons between the atoms, as in an electride, count as an atom's unless the density has a maximum there.", "The remaining notes are on the crystal's structure and ground state.", "r²SCAN puts the magnetic metals Cr, Fe and Co too low in energy beside many of their compounds, so one that has been made can seem unstable, most of all where that element is among its competing phases.", "r²SCAN can give a metal moments that are too large, or that the real one lacks, and can choose the wrong order."], "caution": "The crystal's structure or ground state is in some doubt; see the notes after the results.", "structure": {"cell": {"a": 4.683}, "sites": [["V", "6f", 0.2432, 0, 0.5], ["Co", "1a", 0, 0, 0], ["Ge", "1b", 0.5, 0.5, 0.5]], "relaxed_in": "r²SCAN", "starting_structure": "a calculated one, made by putting other elements into a structure from the Materials Project or the Crystallography Open Database and relaxing it with the learned potential PET-OMat"}, "values": {"mean_charges_e": {"V": 0.48, "Co": -1.46, "Ge": -1.43}, "mean_basin_volumes_Å3": {"V": 11.4, "Co": 16.0, "Ge": 18.0}}, "ground_state": {"method": "r²SCAN", "program": "our DFT code", "energy_above_hull_meV_per_atom": 39, "magnetic_order": "antiferromagnetic"}, "notes_on_the_results": {"notes": ["The remaining notes are on the crystal's structure and ground state.", "In its magnetic order, a distortion strains the crystal by up to 0.3%, which is averaged out in the structure that is given."]}, "run_times": {"this_property": ["Our DFT code, r²SCAN single point with Bader charges (16 atoms, 432 k-points, spin-polarised): 57 s on 16 vCPUs (AMD EPYC)."]}}